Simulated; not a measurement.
{"formula": "KBaVCl6", "space_group": "P-31c", "property": "orbital make-up of the electronic states", "method": {"name": "r²SCAN+U+rVV10 (U = 1 eV on V), with Löwdin's projections of the states", "program": "our DFT code", "known_error": "In our tests on eleven compounds of Cr to Ni, VASP's U, which acts on other orbitals than our DFT code's, gave the d states 1 to 9 points more of the valence edge, in one made the lowest empty state another band's, and moved the d states' centre up by up to 0.4 eV and the anion's p down by up to 0.6 in the five where those were compared, while another choice of orbitals often changes a share by 10 to 60% of itself."}, "notes": ["Our DFT code projects the states on free atoms' orbitals, made orthogonal by Löwdin's method, and our own script averages over energy, so counts and shares are approximate.", "A shell's centre is the mean energy of the middle 80% of its filled states, over all its element's atoms, and its marks are the means around their 10% and 90% points. Its count includes its share of the bonds, so a formally empty shell has one too.", "Energies are from the valence-band top, and states are counted down to −17 eV. A shell may have gaps between its marks, so its centre is a mean and needn't be a level. Weight in a distant band can pull a mark far out, and the centre too.", "The U lowers the filled states of the shell that it acts on and raises the empty ones, so these figures depend on its size.", "The shares of the highest filled and the lowest empty state are means over any states that are degenerate with them. Those within 0.3 eV can differ, since a flatter band nearby can outweigh that state.", "The rest of the states lies in shells that aren't named, such as most elements' outer s, or in no orbital, as between the atoms. Most metals' empty p shells aren't projected on, so their neighbours' counts and shares take in part of that weight.", "The empty d shell of Ba is projected on for the shares, and not for the counts.", "The d shell of Ba is wide enough to take in part of the neighbours' states, so its weight in the filled states can be too high.", "These states are calculated without spin–orbit coupling, which would split Ba 5p.", "The remaining notes are on the crystal's structure and ground state.", "In our tests on five chlorides and bromides, the gap in r²SCAN with a U was up to 1.5 eV too narrow.", "r²SCAN+U+rVV10 can choose the wrong magnetic order, or give one to a crystal that really has none."], "caution": "The crystal's structure or ground state is in some doubt; see the notes after the results.", "structure": {"cell": {"a": 7.354, "c": 11.377}, "sites": [["K", "2b", 0, 0, 0], ["Ba", "2c", "1/3", "2/3", 0.25], ["V", "2d", "2/3", "1/3", 0.25], ["Cl", "12i", 0.0675, 0.3984, 0.6288]], "relaxed_in": "r²SCAN+U+rVV10 (U = 1 eV on V)", "starting_structure": "a calculated one from the Alexandria database"}, "values": {"filled_shells": {"K 3p": {"electrons_per_atom": 6.0, "centre_eV": -12.03, "lower_mark_eV": -12.1, "upper_mark_eV": -12.0}, "Ba 5p": {"electrons_per_atom": 6.0, "centre_eV": -11.42, "lower_mark_eV": -11.9, "upper_mark_eV": -11.4}, "V 3d": {"electrons_per_atom": 3.4, "centre_eV": -1.77, "lower_mark_eV": -4.4, "upper_mark_eV": 0.0}, "Cl 3p": {"electrons_per_atom": 5.6, "centre_eV": -2.12, "lower_mark_eV": -3.3, "upper_mark_eV": -1.0}}, "shares_within_0.3_eV_of_the_valence_band_top_percent": {"V 3d": 68, "Cl 3p": 30, "Ba 5d": 1, "the rest": 2}, "shares_within_0.3_eV_of_the_conduction_band_bottom_percent": {"V 3d": 86, "Cl 3p": 12, "Ba 5d": 1, "the rest": 2}, "shares_of_the_highest_filled_state_percent": {"V 3d": 65, "Cl 3p": 33, "the rest": 1}, "shares_of_the_lowest_empty_state_percent": {"V 3d": 88, "Cl 3p": 9, "Ba 5d": 1, "the rest": 2}, "other_spins_edge_below_the_valence_band_top_eV": 0.7, "other_spins_edge_above_the_conduction_band_bottom_eV": 1.21, "top_and_bottom_have_opposite_spins": false}, "ground_state": {"method": "r²SCAN+U+rVV10", "program": "our DFT code", "energy_above_hull_meV_per_atom": 71, "magnetic_order": "ferromagnetic", "kind_of_order_is_decided_in_this_method": false}, "notes_on_the_results": {"notes": ["The highest energy at which K 3p holds most of the states is −11.96 eV, and the next band begins 0.45 eV above that. The highest energy at which Ba 5p holds most of the states is −11.36 eV, and the next band begins 7.25 eV above that.", "The remaining notes are on the crystal's structure and ground state.", "The magnetic order is undecided, since the lowest states are too close to rank with confidence. The spins lie 7.1 Å or more apart and hardly couple, so they would be paramagnetic at all but the lowest temperatures.", "The gap depends on the order: in r²SCAN+U+rVV10 and on the same k-points, another state, with opposed spins and no net moment, has a gap that is 0.05 eV wider.", "The electrons with a U may settle in several states, and this is the lowest that a search found in this cell."]}, "run_times": {"this_property": ["Our DFT code, r²SCAN+U+rVV10 single point with density of states, 2 runs (18 atoms, 48 k-points, 405-point k-mesh for the density of states, spin-polarised): 74 to 87 s each on 16 vCPUs (Intel Xeon).", "Of these, the runs added for the analysis of the shells (methods run: r²SCAN+U+rVV10) used 20 vCPU-minutes.", "Of these, the runs added for the analysis of the band edges (methods run: r²SCAN+U+rVV10) used 23 vCPU-minutes.", "A calculation may also rest on runs that weren't added for it."]}}